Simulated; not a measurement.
{"material": "amorphous SiO₂/largely crystalline HfO₂ with an oxide layer of 75% Dy and 25% Ca", "family": "dipole layers between amorphous silica and largely crystalline hafnia", "design": {"dopant": "Ca", "codopant": "Dy", "share": 75}, "added_cations_1e14_per_cm2": {"Ca": 1.81, "Dy": 5.44}, "method": "Learned potentials made this structure. NEP89 quenched the two films, and PET-MAD relaxed them, and then, with every mass set to 25 u, melted the middle of the stack at 5000 K, held it at 3200 K for 4.5 ps, cooled it to 1400 K in 9 ps and then to 100 K, and relaxed it. r²SCAN in our DFT code at 500 eV (PAW, Γ point, dipole correction) then relaxed it for up to 12 steps, towards 0.12 eV/Å. Atoms tagged 0 stayed where the potentials put them, and those tagged 2 moved as one body. The undoped stacks' and crystalline oxides' values were calculated beforehand in our DFT code, with the same PAW files. A threshold shift is the vacuum step of a blank, which is the same stack with a layer of HfO₂, less this stack's. The learned potential is poor for open 4f shells, so it melted Y in place of Dy, and only the DFT relaxation tells the two apart. There Dy is trivalent, with its 4f electrons held in the core, so their levels are left out of the gap.", "check_against_measurements": "This method missed its check: for six elements, differences between mean shifts were 0.32 V off, where 0.25 was allowed and predicting no change gives 0.44. That supports a large change's direction, and not its size. The other quantities are unchecked. No measured shift was compared for Ca. Measured with Dy alone, in other stacks: about −0.25 V from a 1 nm cap, of which an unknown share reached the interface (Van Elshocht et al., Journal of Vacuum Science and Technology B 27, 209, 2009).", "limits": "There is no silicon channel, gate metal or fixed charge, and the layer was put at the interface by hand. The potentials have no explicit long-range electrostatics. PET-MAD's energies favour large dipoles more than r²SCAN's do, so it probably exaggerates differences between layers. The slab's free faces can set its gap. The melt's height is fixed by an assumed volume for each oxide, which the added thickness mostly repeats.", "note": "This is one small glass. Its step scatters from glass to glass by 0.6 to 1.2 V, depending on the layer, so only the mean of many is a prediction. A state's shares are as our DFT code divides it among the atoms, and another division would give other shares.", "caution": "Some of these results are doubtful; see the notes after them.", "zero_of_the_shifts": "The blank only adds HfO₂ to HfO₂, which should shift nothing, yet its vacuum step lies 0.26 ± 0.05 V from that of the stack with no layer, for an unknown cause. So the zero of these shifts is unsure by about that much, and those from the blank were mostly more negative than the measured ones.", "threshold_shift_of_all_cells_V": {"mean": -0.595, "standard_error": 0.078, "cells": 128, "mean_from_the_stack_with_no_layer": -0.33}, "r2SCAN": {"vacuum_step_hafnia_less_silica_eV": -0.6, "slab_gap_eV": 4.156, "highest_filled_state_shares": {"O": 0.94, "Si": 0.01, "Hf": 0.04, "Ca": 0.0, "Dy": 0.01}, "lowest_empty_state_shares": {"O": 0.58, "Si": 0.07, "Hf": 0.24, "Ca": 0.02, "Dy": 0.09}, "threshold_shift_V": -1.045, "largest_force_left_eV_per_angstrom": 0.098, "dopants": {"Ca": {"effective_coordination_number": 5.1, "oxygen_bond_angstrom": 2.365, "share_of_its_oxygens_on_Si": 0.82, "share_of_its_oxygens_on_Hf": 0.18}, "Dy": {"effective_coordination_number": 5.23, "oxygen_bond_angstrom": 2.26, "share_of_its_oxygens_on_Si": 0.48, "share_of_its_oxygens_on_Hf": 0.57}}, "Si_O_Si_bridges": 41, "oxygens_on_one_Si": 14, "O_O_bonds": 0}, "structure_from_the_learned_potentials": {"cell_angstrom": [10.5, 10.5, 29.0], "elements": "O O O O O O Si Si Si O O O Si O Si Si Si Si O O O O O Si O O O Si O O Si O O O Si O O O Si O O Si O O O O O Si Si O Si O O O O O Si O O Si O Si O Si Si Si O O Si O O O O Hf Hf O Hf Hf O O Hf O O O Hf O O O O O O O Hf O Hf O O O O O Hf Hf O O O Hf Hf Hf O Hf O Hf O O O Hf O Hf O O O O O Hf O O O O O Hf O O Hf O Hf O O O Hf O O Hf Hf O Ca O O Dy O O O O Dy Dy Dy O O O Ca Dy Dy O O", "tags": "1100110000001101000110000111010110110110110000010000101110000101010101111222211212222121212221212122212221121111211212122121111222121111111122121111111111111111111", "positions_angstrom": [[8.825, 5.095, 12.648], [3.228, 5.281, 10.7], [2.245, 6.961, 6.106], [9.739, 0.756, 5.319], [9.175, 10.197, 12.024], [5.54, 8.43, 12.604], [4.377, 3.445, 6.887], [8.325, 4.834, 6.667], [2.793, 5.748, 7.034], [3.972, 4.904, 6.255], [1.731, 2.239, 8.957], [9.006, 8.667, 5.647], [7.027, 6.944, 16.259], [8.456, 9.072, 14.256], [6.05, 4.673, 8.895], [9.554, 0.001, 10.481], [5.438, 9.182, 6.723], [8.047, 7.608, 6.444], [8.058, 1.578, 7.09], [2.259, 2.744, 11.383], [3.987, 7.872, 10.575], [2.16, 9.079, 7.856], [0.265, 2.458, 6.896], [9.608, 6.411, 8.678], [4.755, 3.789, 8.447], [6.774, 1.672, 11.003], [9.455, 7.631, 12.234], [4.466, 9.108, 11.58], [3.973, 8.956, 6.048], [6.822, 4.049, 10.161], [6.451, 1.424, 6.967], [5.577, 10.007, 10.681], [2.951, 4.548, 13.231], [10.213, 9.863, 7.526], [9.862, 6.07, 11.937], [0.061, 3.886, 10.765], [1.187, 9.284, 5.449], [5.54, 6.118, 9.499], [1.74, 5.306, 14.06], [9.506, 5.06, 7.78], [9.477, 6.201, 10.27], [3.238, 3.993, 11.736], [5.422, 9.258, 8.366], [1.712, 4.614, 7.506], [3.032, 2.526, 6.773], [6.487, 8.022, 6.317], [5.645, 2.652, 6.255], [3.929, 6.452, 9.838], [9.346, 2.083, 6.23], [3.34, 6.514, 8.346], [2.411, 8.58, 6.32], [6.914, 4.845, 7.514], [7.294, 4.458, 18.19], [8.411, 7.38, 8.053], [0.166, 9.449, 9.934], [8.055, 10.372, 9.706], [0.959, 2.655, 10.369], [0.404, 7.352, 8.449], [8.251, 6.157, 5.73], [1.647, 2.975, 7.528], [6.047, 0.08, 6.164], [9.551, 8.995, 13.077], [5.942, 1.275, 8.5], [6.295, 3.159, 11.452], [10.173, 9.781, 5.905], [6.503, 0.565, 9.859], [8.738, 3.546, 5.746], [8.371, 6.584, 15.453], [0.667, 8.96, 8.47], [4.713, 3.364, 11.611], [3.279, 9.955, 12.179], [2.36, 6.442, 15.109], [5.444, 4.205, 19.96], [2.012, 4.433, 22.149], [9.01, 4.427, 22.155], [0.261, 0.292, 21.857], [0.266, 7.017, 23.25], [7.308, 8.207, 19.528], [5.518, 1.704, 19.895], [7.264, 5.542, 21.87], [0.07, 2.261, 15.559], [7.264, 0.293, 21.864], [5.515, 5.873, 23.681], [0.245, 3.014, 21.666], [3.762, 1.764, 23.25], [6.083, 8.178, 15.822], [2.011, 0.624, 23.667], [4.272, 9.971, 14.862], [5.509, 3.061, 23.634], [8.986, 9.508, 19.992], [2.021, 8.317, 23.613], [3.78, 8.266, 21.661], [0.257, 1.765, 23.249], [7.142, 1.635, 17.896], [3.77, 7.019, 23.249], [7.28, 9.635, 18.065], [9.016, 8.314, 23.627], [9.032, 1.791, 19.655], [2.017, 5.877, 23.673], [2.004, 3.063, 23.616], [5.516, 9.678, 22.145], [0.125, 8.26, 19.498], [9.012, 0.619, 23.675], [3.765, 0.293, 21.855], [5.52, 8.315, 23.625], [7.26, 2.911, 19.538], [5.566, 0.39, 18.418], [5.515, 4.428, 22.158], [2.032, 8.887, 19.913], [2.078, 0.514, 17.561], [2.006, 4.117, 20.009], [5.346, 5.358, 18.234], [5.507, 0.618, 23.672], [1.1, 4.285, 15.191], [3.558, 6.806, 17.93], [7.26, 1.765, 23.257], [1.996, 1.573, 19.508], [9.011, 9.678, 22.148], [3.754, 4.175, 17.919], [9.019, 5.871, 23.679], [3.77, 3.014, 21.668], [5.993, 5.657, 16.219], [3.768, 5.541, 21.865], [8.946, 0.472, 18.106], [0.091, 4.269, 17.956], [7.596, 7.038, 17.798], [3.922, 1.469, 17.896], [9.003, 3.062, 23.632], [7.258, 3.012, 21.672], [2.014, 9.683, 22.141], [3.99, 9.46, 17.914], [0.262, 5.539, 21.864], [3.898, 8.174, 19.458], [2.04, 1.504, 15.89], [0.353, 2.88, 19.49], [9.05, 4.258, 20.047], [8.991, 6.965, 19.868], [9.399, 0.426, 16.103], [3.669, 2.823, 19.504], [5.529, 9.46, 19.998], [0.26, 8.264, 21.664], [7.268, 7.019, 23.256], [9.074, 5.535, 18.465], [7.27, 8.263, 21.666], [6.71, 8.129, 9.672], [0.479, 9.143, 13.831], [5.601, 6.944, 19.514], [10.19, 8.831, 15.92], [1.848, 9.397, 16.135], [0.261, 1.721, 17.73], [0.465, 1.612, 13.77], [6.974, 3.335, 12.87], [3.695, 8.208, 15.99], [2.202, 0.13, 14.029], [7.658, 4.714, 14.428], [0.09, 9.636, 18.048], [0.777, 5.876, 12.827], [0.247, 6.905, 17.916], [9.387, 2.783, 12.512], [1.89, 5.319, 17.17], [6.278, 9.591, 14.201], [10.307, 1.431, 10.563], [8.948, 3.226, 14.972]]}, "structure_after_r2SCAN": {"cell_angstrom": [10.5, 10.5, 29.0], "elements": "O O O O O O Si Si Si O O O Si O Si Si Si Si O O O O O Si O O O Si O O Si O O O Si O O O Si O O Si O O O O O Si Si O Si O O O O O Si O O Si O Si O Si Si Si O O Si O O O O Hf Hf O Hf Hf O O Hf O O O Hf O O O O O O O Hf O Hf O O O O O Hf Hf O O O Hf Hf Hf O Hf O Hf O O O Hf O Hf O O O O O Hf O O O O O Hf O O Hf O Hf O O O Hf O O Hf Hf O Ca O O Dy O O O O Dy Dy Dy O O O Ca Dy Dy O O", "tags": "1100110000001101000110000111010110110110110000010000101110000101010101111222211212222121212221212122212221121111211212122121111222121111111122121111111111111111111", "positions_angstrom": [[8.708, 5.286, 12.576], [3.204, 5.211, 10.572], [2.245, 6.961, 6.106], [9.739, 0.756, 5.319], [9.019, 10.376, 11.901], [5.298, 8.425, 12.7], [4.377, 3.445, 6.887], [8.325, 4.834, 6.667], [2.793, 5.748, 7.034], [3.972, 4.904, 6.255], [1.731, 2.239, 8.957], [9.006, 8.667, 5.647], [7.044, 7.344, 15.848], [8.458, 9.317, 14.172], [6.05, 4.673, 8.895], [9.5, 0.075, 10.371], [5.438, 9.182, 6.723], [8.047, 7.608, 6.444], [8.058, 1.578, 7.09], [2.224, 2.723, 11.381], [3.953, 7.829, 10.547], [2.16, 9.079, 7.856], [0.265, 2.458, 6.896], [9.608, 6.411, 8.678], [4.755, 3.789, 8.447], [6.645, 1.61, 11.013], [9.287, 7.845, 12.113], [4.385, 9.078, 11.531], [3.973, 8.956, 6.048], [6.808, 3.991, 10.139], [6.451, 1.424, 6.967], [5.665, 9.885, 10.727], [2.894, 4.723, 13.08], [10.213, 9.863, 7.526], [9.731, 6.291, 11.904], [0.09, 3.958, 10.622], [1.187, 9.284, 5.449], [5.552, 6.108, 9.51], [1.718, 5.589, 13.842], [9.506, 5.06, 7.78], [9.385, 6.274, 10.25], [3.187, 4.0, 11.672], [5.422, 9.258, 8.366], [1.712, 4.614, 7.506], [3.032, 2.526, 6.773], [6.487, 8.022, 6.317], [5.645, 2.652, 6.255], [3.928, 6.419, 9.816], [9.346, 2.083, 6.23], [3.34, 6.514, 8.346], [2.411, 8.58, 6.32], [6.914, 4.845, 7.514], [7.331, 4.87, 17.69], [8.411, 7.38, 8.053], [0.131, 9.485, 9.917], [8.023, 10.392, 9.585], [0.939, 2.675, 10.331], [0.404, 7.352, 8.449], [8.251, 6.157, 5.73], [1.647, 2.975, 7.528], [6.047, 0.08, 6.164], [9.487, 9.211, 12.95], [5.942, 1.275, 8.5], [6.232, 3.125, 11.427], [10.173, 9.781, 5.905], [6.465, 0.509, 9.832], [8.738, 3.546, 5.746], [8.374, 6.767, 15.154], [0.667, 8.96, 8.47], [4.662, 3.356, 11.616], [3.19, 10.015, 11.925], [2.371, 6.77, 14.796], [5.523, 4.651, 19.535], [2.071, 4.878, 21.71], [9.068, 4.872, 21.717], [0.319, 0.736, 21.419], [0.324, 7.461, 22.812], [7.352, 8.635, 19.109], [5.597, 2.144, 19.45], [7.322, 5.987, 21.432], [0.139, 2.599, 15.261], [7.322, 0.738, 21.426], [5.573, 6.318, 23.243], [0.303, 3.458, 21.228], [3.82, 2.208, 22.812], [6.151, 8.63, 15.47], [2.069, 1.068, 23.229], [4.361, 10.437, 14.519], [5.568, 3.506, 23.196], [9.06, 9.94, 19.555], [2.079, 8.761, 23.175], [3.838, 8.71, 21.223], [0.315, 2.21, 22.811], [7.228, 2.065, 17.466], [3.829, 7.463, 22.811], [7.359, 10.061, 17.662], [9.074, 8.758, 23.189], [9.09, 2.235, 19.252], [2.075, 6.321, 23.235], [2.062, 3.508, 23.178], [5.574, 10.123, 21.707], [0.187, 8.684, 19.096], [9.07, 1.063, 23.236], [3.823, 0.738, 21.417], [5.579, 8.76, 23.186], [7.324, 3.354, 19.092], [5.641, 0.827, 17.974], [5.574, 4.872, 21.719], [2.098, 9.321, 19.496], [2.185, 0.884, 17.189], [2.066, 4.593, 19.551], [5.38, 5.824, 17.842], [5.565, 1.063, 23.234], [1.081, 4.611, 14.984], [3.61, 7.237, 17.547], [7.318, 2.209, 22.819], [2.076, 2.026, 19.109], [9.07, 10.122, 21.71], [3.83, 4.601, 17.502], [9.077, 6.316, 23.24], [3.828, 3.459, 21.23], [5.92, 6.121, 15.812], [3.826, 5.985, 21.427], [9.02, 0.882, 17.734], [0.121, 4.725, 17.579], [7.564, 7.453, 17.399], [3.995, 1.899, 17.486], [9.061, 3.506, 23.194], [7.316, 3.456, 21.234], [2.072, 10.127, 21.703], [4.049, 9.888, 17.474], [0.32, 5.984, 21.426], [3.959, 8.625, 19.036], [2.12, 1.845, 15.52], [0.406, 3.327, 19.075], [9.056, 4.711, 19.602], [9.038, 7.398, 19.418], [9.536, 0.758, 15.774], [3.744, 3.252, 19.074], [5.581, 9.915, 19.56], [0.318, 8.709, 21.226], [7.326, 7.463, 22.818], [9.086, 5.974, 17.999], [7.328, 8.707, 21.228], [6.754, 8.089, 9.656], [0.471, 9.39, 13.544], [5.644, 7.39, 19.142], [10.324, 9.142, 15.691], [1.949, 9.751, 15.731], [0.339, 2.15, 17.365], [0.449, 1.907, 13.46], [6.959, 3.356, 12.808], [3.806, 8.575, 15.551], [2.188, 0.453, 13.699], [7.521, 4.847, 14.356], [0.25, 10.1, 17.71], [0.705, 6.116, 12.64], [0.262, 7.391, 17.438], [9.302, 3.014, 12.343], [1.945, 5.738, 16.866], [6.299, 9.975, 13.796], [10.234, 1.503, 10.414], [8.943, 3.466, 14.795]]}, "notes_on_the_results": {"known_limit": "Where our DFT code holds a lanthanide's 4f shell in the core, it uses pslibrary's PAW files with an added f projector. That projector was set by agreement with VASP, so a repeat in VASP isn't wholly independent. "}, "run_times": ["melt and quench of 2 cells with the learned potential PET-MAD, 64 runs (163 atoms): 2,611 to 8,496 s each on 4 vCPUs (AMD EPYC, Intel Xeon).", "r²SCAN relaxation in our DFT code, 128 runs (163 atoms): 133 to 1,072 s each on 16 vCPUs (AMD EPYC, Intel Xeon).", "HSE06 single point in our DFT code, 4 runs (163 atoms): 507 to 1,267 s each on 16 vCPUs (AMD EPYC, Intel Xeon)."]}